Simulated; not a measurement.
{"formula": "AgCuCdSnSe4", "space_group": "I-4", "property": "point defect", "of": {"defect": "Ag vacancy"}, "method": {"name": "HSE06 supercell at one k-point, with the atoms held where r²SCAN+rVV10 left them after a search in PBEsol, and corrected for its size", "program": "VASP 6.6.1, with our DFT code for the band gap and the permittivities, and pydefect 0.10.1 for the correction", "known_error": "This sort of defect wasn't checked systematically, but donors' levels deeper than 0.1 eV were 0.3 eV from measured ones on average, and anion vacancies' 0.5 eV; those tests had no host whose gap r²SCAN closes."}, "notes": ["Charges from +1 to −1 were calculated, in a supercell of 48 atoms whose images lie 11.0 Å apart. There, at one mean-value k-point, away from Γ, VASP relaxed six defect structures with PBEsol, and then, with r²SCAN+rVV10, the best at each charge that the defect held. A relaxation stops, often at its first step in the second functional, once it is predicted to gain under 4 meV more in the first or 8 meV in the second, and that gain is counted. One that runs out of steps may have up to 50 meV left. The size correction (after Kumagai and Oba) uses a static permittivity of 12.7 to 14.7 by axis, from our DFT code's perturbation theory with r²SCAN. That functional gives this crystal next to no gap, so the permittivity is a rough one, from a coarse k-mesh that avoids the points of high symmetry.", "A shallow level's depth isn't the hybrid's own, since the model takes its mass and permittivity from the study in r²SCAN.", "The values leave out spin–orbit coupling.", "The remaining notes are on the crystal's structure and ground state.", "r²SCAN+rVV10 puts Cu's and Ag's filled d levels too high, so such a compound's gap is typically 0.6 to 1.1 eV too narrow, and can close."], "caution": "Some of these results are doubtful; see the notes after them.", "values": {"host_band_gap_eV": 0.61, "stable_charges": [0, -1], "transition_levels": [{"charges": "0/-1", "above_valence_band_eV": 0.03, "below_conduction_band_eV": 0.58, "kind": "shallow acceptor"}]}, "structure": {"cell": {"a": 5.824, "c": 12.162}, "sites": [["Ag", "2a", 0, 0, 0], ["Cu", "2c", 0, 0.5, 0.25], ["Cd", "2b", 0, 0, 0.5], ["Sn", "2d", 0, 0.5, 0.75], ["Se", "8g", 0.2362, 0.2599, 0.1341]], "relaxed_in": "r²SCAN+rVV10", "starting_structure": "a calculated one from the Open Quantum Materials Database"}, "ground_state": {"method": "r²SCAN+rVV10", "program": "our DFT code", "energy_above_hull_meV_per_atom": 24, "magnetic_order": "none"}, "notes_on_the_results": {"notes": ["VASP then ran HSE06 on two of the defect's structures and on the perfect cell, with the atoms held. Those are the states that were stable in r²SCAN or might become so, and the hybrid hasn't tested any other charge. The valence-band top is the perfect cell's highest level, moved by r²SCAN's step from its k-point to the true top, and the gap of 0.6 eV is HSE06's by our DFT code.", "As the Fermi level rises through the gap, the defect's charge goes from 0 to −1. (0/−1) is shallow: no deeper state of its hole was found, and a hydrogen-like model with a calculated band mass of 0.4 free-electron masses binds it by roughly 0.028 eV. No positive state was found to be stable in the gap.", "Counting from the valence-band top, the study from r²SCAN+rVV10's energies, in the same gap, has (0/−1) shallow, about 0.028 eV from the valence-band top by a hydrogen-like model.", "At a charge of −1, its 4 nearest Se (at first 2.62 Å away) move about 0.25 Å inwards.", "In HSE06 some of the charge is in a band at a charge of 0, so that state is left out.", "These further numbers aren't settled. A state at a charge of 0 isn't counted, since some of the charge is in a band. If it is counted, then by HSE06's own states, at 0 and −1, (0/−1) lies 0.02 eV inside the valence band. The energy of so spread a hole depends on the cell. At its one k-point, the perfect crystal's highest filled level lies 0.21 eV below the valence-band top, and the hole gains up to 0.11 eV by exchange with itself.", "With so narrow a gap in r²SCAN the bands are far from parabolic, so the band mass is rough, and so is a shallow level's depth.", "In r²SCAN+rVV10 the crystal's bands meet or nearly do, so its step to the valence-band top is rough."]}, "run_times": {"this_property": ["Our DFT code, r²SCAN single point, 2 runs (8 atoms): 13 s (4×4×4 k-mesh) and 39 s (432 k-points) on 4 vCPUs (AMD EPYC).", "Our DFT code, r²SCAN single point with band energies, 2 runs (8 atoms, 245 k-points): 19 s (bands at 150 k-points) and 34 s (bands at 542 k-points) on 16 vCPUs (AMD EPYC).", "Our DFT code, r²SCAN single point with band energies, 2 runs (8 atoms): 13 s (5×5×5 k-mesh, bands at 4 k-points) and 25 s (245 k-points, bands at 3 k-points) on 4 vCPUs (AMD EPYC).", "Our DFT code, HSE06 single point, 2 runs (8 atoms, 75 k-points): 51 to 62 s each on 16 vCPUs (AMD EPYC).", "Our DFT code, HSE06 single point with band energies (8 atoms, 75 k-points, bands at 3 k-points): 1.8 min on 16 vCPUs (AMD EPYC).", "Our DFT code, r²SCAN DFPT permittivity and Born charges with their ground state (8 atoms, 4×4×4 k-mesh): 3.4 min on 16 vCPUs (AMD EPYC).", "Our DFT code, r²SCAN DFPT Γ-point phonons with their ground state (8 atoms, 4×4×4 k-mesh): 12 min on 16 vCPUs (AMD EPYC).", "pydefect, finite-size charge corrections, 6 runs: 2 to 3 s each on 4 vCPUs (AMD EPYC), summing to 15 s.", "Its runs, timed or not, include those on the perfect crystal, and the semilocal search for the defect's structures."]}}